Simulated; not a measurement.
{"formula": "Y5Ru2Rh", "space_group": "I4/mcm", "property": "optical response and colour of a metal", "method": {"name": "r²SCAN", "program": "dft", "known_error": "In our tests on 21 metals, its reflectance near 633 nm missed the measured one by 4 percentage points in the median, but by 19 to 28 in copper, TiN and AuAl₂, and in an earlier test by 38 in VN."}, "notes": ["The spectrum is that of independent particles, without local fields or spin–orbit coupling. The free electrons' damping isn't calculated, but taken as 0.1 eV. The transitions between bands are smeared by 0.1 eV, and their lifetimes, which would smooth peaks and dips, are left out.", "A reflectance is a flat surface's at normal incidence, and the colour is that of its mirror reflection in daylight. They and ε are means over polarisations. The film is free-standing and has that mean ε, and the sunlight is AM1.5G. The sphere is far smaller than the wavelength, and a value for a range is a mean over photon energy. The dip is the lowest clear local minimum from 390 to 750 nm, and its place is only rough.", "The lowest plasmon is taken as the first energy at which ε₁ rises through zero with an ε₂ under 2, or under 5 if that zero is sharp. The strongest peak of energy loss can lie far higher. Over 8 eV ε₁ often grazes zero, so the plasmon can be many eV wide, and another zero could have counted. Its energy hasn't been tested against measurement."], "structure": {"cell": {"a": 7.282, "c": 14.311}, "sites": [["Y", "4c", 0, 0, 0], ["Y", "16l", 0.1775, 0.6775, 0.1425], ["Ru", "8h", 0.3799, 0.8799, 0], ["Rh", "4a", 0, 0, 0.25]], "relaxed_in": "r²SCAN", "starting_structure": "a calculated one from the Alexandria database"}, "values": {"unscreened_plasma_energy_of_free_electrons_eV": 1.93, "least_unscreened_plasma_energy_over_polarisations_eV": 1.86, "polarisation_of_plasmon_and_onset": "none, as they are those of the mean ε", "lowest_plasmon_eV": 10.56, "interband_onset_eV": null, "reflectance_percent": {"450 nm": 56, "550 nm": 53, "633 nm": 55, "650 nm": 55}, "permittivity_at_633_nm": {"ε1": 0.74, "ε2": 22}, "dip_in_reflectance": {"wavelength_nm": 550, "reflectance_percent": 53}, "interband_ε2": {"0.5 eV": 78, "0.75 eV": 54, "1 eV": 34, "1.25 eV": 30, "1.5 eV": 28, "2 eV": 22, "3 eV": 17, "5 eV": 4.7}, "colour_CIELAB": {"L*": 78, "a*": 2, "b*": -2, "C*": 2}, "sunlight_absorbed_by_an_opaque_piece_percent": 42, "daylight_through_a_10_nm_film_percent": 21, "width_of_hyperbolic_range_eV": 0.0, "absorption_of_a_small_sphere_in_water_um2_per_um3": {"400 to 700 nm": 13, "700 to 1350 nm": 4.8}, "mean_interband_ε2_from_800_to_2500_nm": 42}, "ground_state": {"method": "r²SCAN", "program": "dft", "energy_above_hull_meV_per_atom": 42, "magnetic_order": "none"}, "notes_on_the_results": {"notes": ["The free electrons' plasma energy is 1.93 eV (2.0 across c and 1.9 along c). The mean ε₁ first rises through zero at 0.16 eV, but with an ε₂ of 190 that is too damped to count as a plasmon. The lowest zero that is sharp, or has little loss, is the plasmon at 10.56 eV.", "The mean ε₂ of the transitions between bands is already over 1 at 0.3 eV, the lowest energy that is looked at, so no onset is given. A clear window, in which it stays under 1 just above the plasmon, is looked for only where the plasmon lies under 5 eV.", "At 633 nm, depending on the polarisation, it reflects 56% across c and 52% along c, a contrast of 4 points.", "The absorption of a small sphere of it in water has no strong, clear peak between 0.5 and 5 eV, but rises to 113 μm² per μm³ by 5 eV. The sphere's plasmon needs ε₁ near −3.5 and a small ε₂.", "From 0.48 eV to 1.22 eV, ε₁ is negative for one polarisation and positive for another, and that is the widest of several such stretches. But to count as hyperbolic it has to be larger in size than ε₂ in both, and no such range is 0.05 eV wide. Within that stretch it comes nearest at 0.64 eV, where ε is 15 + 66i across c and −16 + 68i along c."]}, "run_times": {"this_property": ["r²SCAN single point with independent-particle optics (16 atoms, 144 k-points, 36-point k-mesh for the optics, 292 bands, k·p interpolation between the k-points): 2.0 min on 4 vCPUs (AMD EPYC)."]}}